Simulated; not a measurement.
{"formula": "Rh2GaP", "space_group": "P2_1/c", "property": "relaxed structure and formation energy", "method": {"name": "r²SCAN", "program": "dft", "known_error": "On compounds other than oxides and halides in our tests, it missed measured formation enthalpies by 0.06 eV per atom and volumes by 1.6% on average. Its competing phases and elements may have used any of our builds. Put on one zero, their energies agreed within 0.13 meV per atom in nine of ten, but about one magnetic run in fifty ended in another state."}, "notes": ["A learned potential took the relaxation's first steps, and DFT finished it. No distortion of lower symmetry was looked for, except any that an order of spins or orbitals brings, so the crystal may be unstable against one.", "The hull is built from a list of measured and predicted phases of these elements, in the same method. Most of those were relaxed by a learned potential and then loosely by DFT, which in a few left the potential's cell as it was.", "In our tests the cohesive energies of 22 transition metals missed by 0.4 eV per atom on average, and a compound carries its elements' errors in proportion.", "The states at the Fermi level are averaged over about 0.1 eV.", "A label such as Rh1 counts that element's sites, in the structure's order.", "The formation energy is relative to fcc Rh, α-Ga and black P (measured enthalpies usually start from red P or else from white P, which lies higher).", "Our list of phases has no other structure of this formula, so none was compared."], "structure": {"cell": {"a": 6.94, "b": 6.042, "c": 5.517, "beta": 89.89}, "sites": [["Rh", "4e", 0.0929, 0.2118, 0.4908], ["Rh", "4e", 0.3331, 0.7024, 0.0056], ["Ga", "4e", 0.3855, 0.0999, 0.1956], ["P", "4e", 0.13, 0.5592, 0.3047]], "relaxed_in": "r²SCAN", "before_relaxation": {"source": "a calculated one from the Alexandria database", "space_group": "P2_1/c", "cell": {"a": 6.964, "b": 6.104, "c": 5.564, "beta": 90.08}, "sites": [["Rh", "4e", 0.0917, 0.211, 0.4903], ["Rh", "4e", 0.3332, 0.6995, 0.0073], ["Ga", "4e", 0.3854, 0.1, 0.1947], ["P", "4e", 0.1302, 0.5579, 0.3064]]}}, "values": {"formation_energy_eV_per_atom": -0.743, "energy_above_hull_meV_per_atom": 17, "cohesive_energy_eV_per_atom": 5.02, "band_gap_eV": 0.0, "states_at_fermi_level_per_eV_per_atom": 0.34, "unenhanced_sommerfeld_coefficient_mJ_per_K2_per_mol_of_atoms": 0.81, "density_g_per_cm3": 8.8, "volume_Å3_per_atom": 14.46, "magnetic_order": "none", "dimensions_of_bonding": 3, "is_polar": false, "nearest_neighbours_Å": {"Rh–P": 2.3, "Rh–Ga": 2.53}, "neighbours": {"Rh1": "4 P at 2.35 to 2.43 Å, 2 Ga at 2.59 and 2.69 Å and 5 Rh at 2.80 to 3.01 Å", "Rh2": "2 P at 2.30 and 2.33 Å, 4 Ga at 2.53 to 2.65 Å and 4 Rh (2 at 2.82, 1 at 2.96 and 1 at 3.01 Å)", "Ga": "6 Rh at 2.53 to 2.69 Å, 1 Ga at 2.94 Å and 1 P at 2.96 Å [2 more P at 3.35 to 3.37 Å]", "P": "6 Rh at 2.30 to 2.43 Å and 1 Ga at 2.96 Å"}, "lowest_mixture_of_other_formulas": [{"formula": "RhGa", "space_group": "Pm-3m", "share_of_atoms": 0.5, "formation_energy_eV_per_atom": -0.727, "structure_is_from": "the Materials Project"}, {"formula": "RhP2", "space_group": "P2_1/c", "share_of_atoms": 0.25, "formation_energy_eV_per_atom": -0.741, "structure_is_from": "the Materials Project"}, {"formula": "Rh2P", "space_group": "Fm-3m", "share_of_atoms": 0.25, "formation_energy_eV_per_atom": -0.844, "structure_is_from": "the Materials Project"}], "energy_above_that_mixture_meV_per_atom": 17}, "notes_on_the_results": {"notes": ["Through its 4 P, Rh1 shares edges with 5 Rh, and corners with 10 Rh (Rh–P–Rh 79 to 147°). Through its 2 P, Rh2 shares an edge with 1 Rh, and corners with 8 Rh (Rh–P–Rh 75 to 147°). That count leaves out Ga.", "The relaxed crystal is itself among the listed phases, one from Alexandria.", "No lower state came from starting with parallel spins."]}, "run_times": {"relaxation_and_ground_state": ["The learned potential PET-MAD, first guess at the structure, which DFT may not use (16 atoms): 19 s on 4 vCPUs (AMD EPYC).", "r²SCAN single point, 4 runs (16 atoms): from 21 s (150 k-points, light settings) to 39 s (420 k-points) on 4 vCPUs (Intel Xeon), summing to 1.7 min.", "r²SCAN single point (16 atoms, 150 k-points, spin-polarised, light settings): 8 s on 16 vCPUs (AMD EPYC).", "r²SCAN relaxation (16 atoms, 160 k-points, 7 steps): 4 s on one H100 GPU.", "r²SCAN single point with band energies (16 atoms, 200 k-points, bands at 291 k-points): 1.7 min on 4 vCPUs (Intel Xeon Platinum 8488C).", "Together these used 17 vCPU-minutes and 4 s of an H100."]}}